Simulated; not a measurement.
{"formula": "Li2PbOsCl8", "space_group": "P-1", "property": "magnetic ground state among collinear orders", "method": {"name": "r²SCAN+rVV10", "program": "dft", "known_error": "On insulators without a U in our tests, it told rightly whether a magnet has a net moment or is an antiferromagnet in 124 of 135, missed measured ordered moments by 0.4 μB on average, and gave an order to 9 of 22 that really have none. Its competing phases and elements may have used any of our builds. Put on one zero, their energies agreed within 0.13 meV per atom in nine of ten, but about one magnetic run in fifty ended in another state."}, "notes": ["The moments are spins alone, and a site's is that within a sphere whose radius is about 0.4 of its atom's shortest bond. That holds only a third to three quarters of a 4d or 5d ion's spin.", "A label such as Cl2 counts that element's sites, in the structure's order.", "The values with spin–orbit coupling rest on a further run, with no atom moved and the spins started along c. All the others leave it out.", "Without a U, the gap in r²SCAN+rVV10 of a compound with moments on an open d shell can be several times too narrow.", "The magnetic orders were compared without spin–orbit coupling, which is strong on Os, and can change which is lowest."], "caution": "Some of these results are doubtful; see the notes after them.", "structure": {"cell": {"a": 6.13, "b": 6.35, "c": 8.103, "alpha": 67.67, "beta": 89.1, "gamma": 79.63}, "sites": [["Li", "2i", 0.4672, 0.3233, 0.1927], ["Pb", "1a", 0, 0, 0], ["Os", "1b", 0, 0, 0.5], ["Cl", "2i", 0.0778, 0.2693, 0.2188], ["Cl", "2i", 0.142, 0.2122, 0.6405], ["Cl", "2i", 0.3457, 0.7739, 0.5209], ["Cl", "2i", 0.4343, 0.7258, 0.0723]], "relaxed_in": "r²SCAN+rVV10", "starting_structure": "a calculated one from the Alexandria database"}, "values": {"magnetic_order": "antiferromagnetic", "kind_of_order_is_decided_in_this_method": true, "net_moment_μB_per_formula_unit": 0.0, "site_moments_μB": {"Os": [1.14, -1.14], "Cl2": [0.05, -0.05], "Cl3": [0.09, -0.09]}, "with_spin_orbit": {"sizes_of_spin_moments_μB": {"Os": 1.06}}, "without_it_on_the_same_k_points": {"sizes_of_spin_moments_μB": {"Os": 1.14}}, "list_of_orders": [{"order": "the ground state's order (spins opposed in all of the Os–Os pairs at 6.13 Å, none at 6.35 Å and none at 8.10 Å)", "energy_meV_per_magnetic_atom": -6.5}, {"order": "spins opposed in all of the Os–Os pairs at 6.13 Å, all at 6.35 Å and none at 8.10 Å", "energy_meV_per_magnetic_atom": -6.1}, {"order": "spins opposed in all of the Os–Os pairs at 6.13 Å, none at 6.35 Å and all at 8.10 Å", "energy_meV_per_magnetic_atom": -4.8}, {"order": "spins opposed in all of the Os–Os pairs at 6.13 Å, all at 6.35 Å and all at 8.10 Å", "energy_meV_per_magnetic_atom": -4.4}, {"order": "parallel spins", "energy_meV_per_magnetic_atom": 0}]}, "ground_state": {"method": "r²SCAN+rVV10", "program": "dft", "energy_above_hull_meV_per_atom": 56}, "notes_on_the_results": {"notes": ["By their coarse meshes of k-points, the list's energies can be several meV off.", "Spins are opposed in all of the Os–Os pairs at 6.13 Å and in none at 6.35 Å. The spins form alternating (100) layers, 6.0 Å apart. With its spins parallel, the net moment is 2.00 μB per formula unit, which counts the spin outside the spheres too.", "This is the lowest state found from 13 collinear starts. The list's distances and energies, per Os, are from rougher runs with fewer k-points, on the structure relaxed from parallel spins. With the full k-points, and relaxed only where that promised a gain, this state lies 6.5 meV per Os below parallel spins. Relaxing this order promised next to no gain, so its structure is the one to which the parallel start relaxed. The list leaves out further states, from −0.6 up."]}}